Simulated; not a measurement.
{"formula": "TaOF3", "space_group": "Cmcm", "property": "lattice thermal conductivity", "of": {"temperature_K": 600}, "method": {"name": "the phonons' Boltzmann equation with three-phonon, four-phonon and isotope scattering, and wave-like tunnelling between branches, on forces from r²SCAN+rVV10", "program": "The DFT code, phono3py 4.13 and FourPhonon 1.3, with our own scripts for the force constants", "known_error": "In our test of r²SCAN+rVV10 near 300 K on 14 crystals of layers or chains, and none of molecules, it was typically a factor of 1.4 from the measured value, and mostly too high."}, "notes": ["The crystal is taken as perfectly ordered, and any mixing of its elements on one kind of site, as in a solid solution, would usually lower the conductivity, and greatly if their masses differ widely.", "The conductivity is a mean over directions, for the perfect lattice as it is at 0 K, whether or not that survives to this temperature.", "The force constants were fitted to the forces in 128 randomly displaced supercells, with Born charges found by perturbation theory with r²SCAN.", "The strongest bonds set the cubic forces' share, which says little of a loosely held atom.", "The carriers' medians are weighted by the heat that each mode carries, and that of the free path needn't be the product of the other two. These medians follow whichever modes still carry the heat, so more scattering can raise them.", "Branches are counted from the lowest at each wavevector.", "The phonons' mesh has 810 wavevectors, and a listed mode's share of the heat is that of all its equivalent wavevectors together. The modes nearest Γ also stand for the longer waves that the mesh misses, so their shares, and those of the lowest frequencies, depend on the mesh. The four-phonon rates are sampled at random, so the lifetime and share of a mode that is scattered mostly that way can be far off.", "Tunnelling between branches is in the conductivity, and is left out of the shares of the heat and of the medians.", "The grains' walls are taken to scatter every phonon.", "An element's sites are numbered in the order in which the structure lists them.", "Wavevectors q are in the reciprocal axes of the conventional cell.", "The values leave out spin–orbit coupling.", "The remaining notes are on the crystal's structure and ground state.", "In a wide-gap oxide of Ti, V, Nb, Ta, Mo or W, the gap in r²SCAN+rVV10 is typically 0 to 15% below the measured edge of absorption, by our tests."], "caution": "Some of these results are doubtful; see the notes after them.", "values": {"conductivity_W_per_m_K": 3.1, "conductivity_by_axis_W_per_m_K": {"a": null, "b": null, "c": 5.0}, "isotopically_pure_conductivity_W_per_m_K": 3.1, "conductivity_in_100_nm_grains_W_per_m_K": 3.0, "frequency_below_which_heat_is_carried_in_100_nm_grains_cm-1": {"50%": 90, "90%": 790}, "percent_of_heat_by_the_lowest_three_branches_in_100_nm_grains": 55, "lattice_thermal_diffusivity_mm2_per_s": 1.0, "isochoric_heat_capacity_MJ_per_m3_K": 3.02, "heat_carriers": {"median_free_path_nm": 5.3, "median_speed_km_per_s": 4.3, "median_lifetime_ps": 1.2, "percent_of_heat_capacity_that_carries_half_the_heat": 2.9}, "frequency_below_which_heat_is_carried_cm-1": {"50%": 86, "90%": 775}, "percent_of_heat_by_frequency_cm-1": {"0 to 100": 62, "100 to 200": 14, "200 to 300": 8, "300 to 400": 2, "400 to 500": 1, "500 to 600": 0, "600 to 700": 1, "700 to 800": 3, "800 to 900": 6, "over 900": 3}, "percent_of_heat_by_branch": {"1": 8, "2": 26, "3": 24, "4": 7, "5": 3, "6": 3, "7 to 30": 30}, "modes_that_carry_the_most_heat": [{"branch": 3, "at": "q = (1/5, 1/9, 0)", "equivalent_wavevectors": 4, "frequency_cm-1": 44, "speed_km_per_s": 5.7, "lifetime_ps": 4.7, "percent_of_heat": 1.6}, {"branch": 2, "at": "q = (1/5, 2/9, 1/9)", "equivalent_wavevectors": 8, "frequency_cm-1": 50, "speed_km_per_s": 5.4, "lifetime_ps": 3.0, "percent_of_heat": 1.3}, {"branch": 3, "at": "q = (1/5, 1/9, 1/9)", "equivalent_wavevectors": 8, "frequency_cm-1": 72, "speed_km_per_s": 6.5, "lifetime_ps": 1.5, "percent_of_heat": 1.2}, {"branch": 3, "at": "q = (0, 1/9, 0)", "equivalent_wavevectors": 2, "frequency_cm-1": 41, "speed_km_per_s": 6.1, "lifetime_ps": 5.5, "percent_of_heat": 1.1}, {"branch": 2, "at": "q = (1/5, 0, 1/9)", "equivalent_wavevectors": 4, "frequency_cm-1": 37, "speed_km_per_s": 4.7, "lifetime_ps": 4.4, "percent_of_heat": 1.1}, {"branch": 2, "at": "q = (1/5, 1/9, 2/9)", "equivalent_wavevectors": 8, "frequency_cm-1": 50, "speed_km_per_s": 5.3, "lifetime_ps": 2.5, "percent_of_heat": 1.0}, {"branch": 2, "at": "q = (0, 1/9, 1/9)", "equivalent_wavevectors": 4, "frequency_cm-1": 22, "speed_km_per_s": 2.2, "lifetime_ps": 22, "percent_of_heat": 1.0}, {"branch": 2, "at": "q = (2/5, 2/9, 1/9)", "equivalent_wavevectors": 8, "frequency_cm-1": 55, "speed_km_per_s": 5.0, "lifetime_ps": 2.5, "percent_of_heat": 0.9}], "heat_capacity_weighted_anharmonic_linewidth_percent_of_frequency": 7.6, "that_linewidth_without_four_phonon_scattering_percent": 4.8, "cubic_forces_at_classical_thermal_displacements_percent_of_harmonic": 23, "four_phonon_percent_of_heat_carrying_phonons_scattering": 25, "tunnelling_percent_of_conductivity": 20}, "structure": {"cell": {"a": 8.191, "b": 5.57, "c": 5.6}, "sites": [["Ta", "4c", 0, 0.2239, 0.25], ["O", "4a", 0, 0, 0], ["F", "4b", 0, 0.5, 0], ["F", "8g", 0.2245, 0.2899, 0.25]], "relaxed_in": "r²SCAN+rVV10", "starting_structure": "a calculated one from the Open Quantum Materials Database"}, "ground_state": {"method": "r²SCAN+rVV10", "program": "dft", "energy_above_hull_meV_per_atom": 0, "magnetic_order": "none"}, "notes_on_the_results": {"notes": ["The lowest value by direction isn't settled, since much of it is tunnelling between modes, which this method overestimates across weakly bound layers or chains. So only the highest counts as a value.", "The conductivity would be 37% higher without four-phonon scattering, and 1% lower in the relaxation-time approximation.", "Our own correction for the longest sound waves, which phono3py's mesh samples poorly, gives 5% of the conductivity.", "Tunnelling isn't calculated again for the mean values without four-phonon scattering, with one isotope of each element and in grains, but is held at 0.63 W/(m K).", "By the fitted force constants, the lowest optical mode at Γ is 82 cm⁻¹, with 74% of its kinetic energy on F (74% on F1) and 25% on O; and the lowest mode of the waves that double the cell, at the zone-boundary point q = (1, 0, 0), is 40 cm⁻¹, moving the atoms mostly along c, with 88% of its kinetic energy on Ta.", "At 600 K its phonons are strongly damped. Heat then also shifts their frequencies, which is left out, and can change the value by a third or more.", "A separate calculation of its harmonic spectrum, by frozen waves, found no imaginary mode at its own wavevectors."]}, "run_times": {"this_property": ["Drawing of randomly displaced supercells: 2 s on 4 vCPUs (AMD EPYC).", "r²SCAN+rVV10 single point, 80 runs: from 7 s (50 atoms, 6 k-points) to 15 s (50 atoms, 2×2×2 k-mesh) on 16 vCPUs (AMD EPYC), summing to 13 min.", "r²SCAN+rVV10 single point, 52 runs: from 11 s (30 atoms, 12 k-points) to 21 s (40 atoms, 2×2×2 k-mesh) on 4 vCPUs (AMD EPYC), summing to 13 min.", "r²SCAN DFPT permittivity and Born charges with their ground state (10 atoms, 72 k-points, further k-points of its own for the field's response): 10 s on 16 vCPUs (AMD EPYC).", "phono3py and FourPhonon, phonon Boltzmann transport with three-phonon scattering and randomly sampled four-phonon processes, after a fit of force constants to given forces (10 atoms, 810 three-phonon q-points): 4.7 min on 16 vCPUs (AMD EPYC).", "Together these used 5.6 vCPU-hours."]}}